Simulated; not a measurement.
{"formula": "Mn3N", "space_group": "Amm2", "property": "relaxed structure and formation energy", "method": {"name": "r²SCAN", "program": "dft", "known_error": "On magnetic metals in our tests, it missed measured formation enthalpies by 0.08 eV per atom and volumes by 2% on average. Its competing phases and elements may have used any of our builds. Put on one zero, their energies agreed within 0.13 meV per atom in nine of ten, but about one magnetic run in fifty ended in another state."}, "notes": ["A learned potential took the relaxation's first steps, and DFT finished it. No distortion of lower symmetry was looked for, except any that an order of spins or orbitals brings, so the crystal may be unstable against one.", "The hull is built from a list of measured and predicted phases of these elements, in the same method. Most of those were relaxed by a learned potential and then loosely by DFT, which in a few left the potential's cell as it was.", "In our tests the cohesive energies of 22 transition metals missed by 0.4 eV per atom on average, and a compound carries its elements' errors in proportion.", "The states at the Fermi level are averaged over about 0.1 eV.", "A label such as Mn1 counts that element's sites, in the structure's order.", "The formation energy is relative to antiferromagnetic δ-Mn (lower in r²SCAN than its usual form) and N₂ molecules.", "r²SCAN can give a metal moments that are too large, or that the real one lacks, and can choose the wrong order.", "r²SCAN's large moments on Mn made several metals' volumes over 5% too large in our tests."], "structure": {"cell": {"a": 6.872, "b": 2.938, "c": 4.759}, "sites": [["Mn", "2a", 0, 0, 0], ["Mn", "4c", 0.3178, 0, 0.3898], ["N", "2b", 0.5, 0, 0.7201]], "relaxed_in": "r²SCAN", "before_relaxation": {"source": "a calculated one from the Open Quantum Materials Database", "space_group": "P-6m2", "cell": {"a": 2.582, "c": 6.377}, "sites": [["Mn", "1a", 0, 0, 0], ["Mn", "2h", "1/3", "2/3", 0.3037], ["N", "1b", 0, 0, 0.5]]}}, "values": {"formation_energy_eV_per_atom": -0.322, "energy_above_hull_meV_per_atom": 57, "cohesive_energy_eV_per_atom": 3.94, "band_gap_eV": 0.0, "states_at_fermi_level_per_eV_per_atom": 0.34, "unenhanced_sommerfeld_coefficient_mJ_per_K2_per_mol_of_atoms": 0.81, "density_g_per_cm3": 6.18, "volume_Å3_per_atom": 12.01, "magnetic_order": "antiferromagnetic", "kind_of_order_is_decided_in_this_method": true, "net_moment_μB_per_formula_unit": 0.0, "dimensions_of_bonding": 3, "is_polar": true, "nearest_neighbours_Å": {"Mn–N": 2.01, "Mn–Mn": 2.5}, "neighbours": {"Mn1": "12 Mn at 2.68 to 2.94 Å [anticuboctahedron]", "Mn2": "3 N (1 at 2.01 and 2 at 2.09 Å) and 10 Mn at 2.50 to 2.94 Å", "N": "6 Mn (2 at 2.01 and 4 at 2.09 Å) [NMn₆ trigonal prism]"}, "lowest_mixture_of_other_formulas": [{"formula": "Mn4N", "space_group": "Pm-3m", "share_of_atoms": 0.75, "formation_energy_eV_per_atom": -0.31, "structure_is_from": "the Materials Project"}, {"formula": "Mn3N2", "space_group": "I4/mmm", "share_of_atoms": 0.25, "formation_energy_eV_per_atom": -0.585, "structure_is_from": "the Materials Project"}], "energy_above_that_mixture_meV_per_atom": 57}, "measured": ["Measured on Mn3N (phase not stated): formation enthalpy -31.2 kcal/mol, or -0.338 eV/atom (298 K).", "Measured on Mn3N (phase not stated): formation enthalpy -31.2 kcal/mol (298 K)."], "notes_on_the_results": {"notes": ["The crystal's relaxation began in space group P-6m2 with 4 atoms in the primitive cell, and didn't keep that symmetry.", "Through its 3 N, Mn2 shares a face with 1 Mn, and corners with 12 Mn (Mn–N–Mn 86 to 135°).", "Another structure of this formula, one built by analogy with a form of Fe₃N, in space group C2, lies 13 meV per atom above the crystal."]}, "run_times": {"relaxation_and_ground_state": ["The learned potential PET-OMat, first guess at the structure, which DFT may not use (4 atoms): 7 s on 4 vCPUs (AMD EPYC).", "r²SCAN single point, 3 runs (spin-polarised): from 29 s (4 atoms, 324 k-points) to 1.9 min (4 atoms, 1,176 k-points, light settings) on 4 vCPUs (AMD EPYC), summing to 3.9 min.", "r²SCAN relaxation (4 atoms, 1,350 k-points, spin-polarised, 11 steps): 30 s on 4 vCPUs (AMD EPYC).", "r²SCAN relaxation, 5 runs (spin-polarised): from 9 s (8 atoms, 400 k-points, 4 steps) to 31 s (8 atoms, 432 k-points, 15 steps) on 16 vCPUs (AMD EPYC), summing to 90 s.", "r²SCAN single point, 29 runs (spin-polarised, light settings): from 6 s (4 atoms, 735 k-points) to 25 s (8 atoms, 588 k-points) on 4 vCPUs (AMD EPYC), summing to 6.2 min.", "r²SCAN single point, 2 runs (8 atoms, 972 k-points, spin-polarised): 11 to 13 s each on 16 vCPUs (AMD EPYC).", "r²SCAN single point with band energies (8 atoms, 972 k-points, bands at 363 k-points, spin-polarised): 20 s on 16 vCPUs (AMD EPYC).", "Together these used 79 vCPU-minutes."]}}